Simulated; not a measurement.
{"formula": "CuMg2TeO6", "space_group": "P1", "property": "band gap", "method": {"name": "HSE06, without phonons or spin–orbit coupling, but for the values that name the coupling", "program": "dft", "known_error": "In our tests on nine magnetic oxides of copper, HSE06's gap was always wider than the measured one, by 1.4 eV on average."}, "notes": ["Whether the gap is direct is judged in the zone of the magnetic cell, which is twice as large as the crystal's primitive cell and folds its bands.", "Excitations within a partly filled d shell can absorb light far below this gap.", "That is with the moments along c, and is only an estimate, since a magnet's band edges may be other states in the two methods.", "The remaining notes are on the crystal's structure and ground state.", "r²SCAN can choose the wrong magnetic order, or give one to a crystal that really has none."], "structure": {"cell": {"a": 5.014, "b": 5.212, "c": 5.339, "alpha": 63.74, "beta": 89.63, "gamma": 62.1}, "sites": [["Cu", "1a", 0, 0, 0], ["Mg", "1a", 0.2101, 0.5729, 0.6203], ["Mg", "1a", 0.7401, 0.5412, 0.1491], ["Te", "1a", 0.5146, 0.9749, 0.5315], ["O", "1a", 0.1403, 0.0778, 0.3088], ["O", "1a", 0.2893, 0.1016, 0.7955], ["O", "1a", 0.4429, 0.4131, 0.3395], ["O", "1a", 0.5893, 0.534, 0.7872], ["O", "1a", 0.7903, 0.8087, 0.3119], ["O", "1a", 0.8978, 0.8008, 0.8086]], "relaxed_in": "r²SCAN", "starting_structure": "a calculated one from the Alexandria database"}, "values": {"band_gap_eV": 3.77, "gap_type": "indirect", "least_direct_gap_eV": 3.85, "band_gap_with_spin_orbit_eV": 3.76, "sizes_of_the_largest_moments_within_atomic_spheres_μB": {"Cu": 0.77}}, "ground_state": {"method": "r²SCAN", "program": "dft", "energy_above_hull_meV_per_atom": 46, "band_gap_eV": 1.23, "band_gap_with_spin_orbit_eV": 1.22, "magnetic_order": "antiferromagnetic"}, "notes_on_the_results": {"notes": ["The gap with spin–orbit coupling is HSE06's, less the 0.01 eV that the coupling takes from the gap in r²SCAN on this structure."]}, "run_times": {"this_property": ["HSE06 single point with band energies (20 atoms, 32 k-points, bands at 1 k-point, spin-polarised): 63 s on 16 vCPUs (AMD EPYC)."]}}